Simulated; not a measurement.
{"reaction": "IrCl(PF3)2 + H2 → IrH(PF3)2 + HCl", "what": "Exchange of Cl in chlorobis(trifluorophosphine)iridium with H2, in the gas", "ligands": {"PF3": "trifluorophosphine"}, "about": "Each species is calculated as one uncharged molecule in vacuum, in its lowest form found, whatever its form in a real solid, liquid or vapour. Molecules are chosen to fill series, and some have never been made.", "series": ["Exchange of Cl in IrCl(PF3)2 with a co-reactant, in the gas"], "method": {"program": "The DFT code, in Gaussian basis sets, with all electrons and scalar relativity (X2C).", "structures": "Shapes, conformers and spins were searched with the learned potential OrbMol-v2. The lowest few of each spin were then relaxed in PBE0-D3(BJ), which also gave the harmonic vibrations. That used x2c-TZVPPall on C and H, and the energies' basis on other atoms.", "energies": "Single points on those structures, each with a search for lower electronic states, in x2c-TZVPPall (quadruple zeta from K on) with added diffuse functions, and with no counterpoise correction. Open shells are unrestricted, and so is a singlet where that lowers it. Each species has the spin that is lowest in ωB97M-V, which is the main method. ωB97M(2) is a double hybrid. Its second-order term can fail badly for a partly filled d shell, above all in the first row.", "CCSD(T)": "On restricted Hartree–Fock orbitals, in x2c-TZVPPall, plus MP2's change on going to x2c-QZVPPall with added diffuse functions. Hf to Hg instead have cc-pwCVTZ-PP and cc-pwCVQZ-PP, with core potentials. The valence is correlated, with any shells just under it, and the rest is frozen. It isn't extrapolated to a complete basis.", "thermal_terms": "An ideal gas at 1 bar, of rigid rotors with PBE0-D3(BJ)'s unscaled harmonic vibrations. The entropy of modes under about 100 cm⁻¹ is damped by Grimme's formula. Only one conformer counts, so entropies and free energies of floppy molecules are rough. All the methods share these terms, and the spin–orbit shift.", "charges_and_bond_orders": "Intrinsic charges and spin populations come from the DFT code's own form of intrinsic atomic orbitals, and bond orders are Wiberg–Mayer indices in similar orbitals.", "spin_orbit_coupling": "Its shift is that of self-consistent two-component PBE0, in a triple-zeta basis with spin–orbit core potentials on heavy atoms. A light degenerate radical has its first-order lowering instead, and a free F, Cl or Br atom has its hydride's shift plus that lowering (an atom's from the DFT code's built-in PBE atom)."}, "check_against_measurements": "This reaction counts as unchecked, as the check had too few cases like it. On 30 measured exchange enthalpies (nearly all the mean, per ligand, of replacing all of a centre's halides, methyls or hydrides with HF or water), ωB97M-V is off by a mean of 5 kJ/mol (11%), and passes the marks that were set beforehand.", "check_of_the_search": "Of 139 random reactions that were searched again, with 2.5 times the effort and other random starts, 0 of 263 species and 2 of 32 saddles came out over 4 kJ/mol lower. The largest fall in a barrier was 41 kJ/mol (13%). The reaction enthalpies moved by a mean of 0.1 kJ/mol (0.04%). That leaves out 1 whose repeat hadn't ended.", "products_less_reactants": {"enthalpy_at_298_K_kJ_per_mol": {"ωB97M-V": 109.1, "PBE0-D3(BJ)": 113.9, "r²SCAN-D4": 130.9, "ωB97M(2)": 123.1, "CCSD(T)": 120.8}, "agreement": "The 5 values agree on its sign. They span 22 kJ/mol, or 20% of ωB97M-V's.", "its_parts_kJ_per_mol": {"ωB97M-V electronic energy": 107.8, "spin–orbit shift": -2.5, "PBE0-D3(BJ) zero-point energy": 6.1, "heating to 298 K": -2.4}, "PBE0-D3(BJ)_entropy_at_298_K_J_per_mol_K": 43, "ωB97M-V_Gibbs_energy_at_1_bar_kJ_per_mol": {"298 K": 96, "500 K": 87, "700 K": 78}, "D3(BJ)_dispersion's_part_of_PBE0's_value_kJ_per_mol": 7.8}, "barrier": {"path": "One step, in the reactant's spin, in which one molecule of the co-reactant binds to the centre, and passes a hydrogen to the leaving ligand's donor atom. No other mechanism was searched, and one may be faster. Oxidative addition followed by reductive elimination, a common path on a centre with d electrons to spare, wasn't searched.", "search": "It's the lowest found in 16 tries with the learned potential OrbMol-v2, refined in PBE0-D3(BJ). It was followed downhill to both sides in PBE0-D3(BJ) too.", "check_against_measurements": "This kind of step is unchecked, as the check had no such case. A check on 9 measured activation energies (of β-hydride elimination from alkyls of B, Al and Ga, and of the decay of SiH4, Si2H6 and GeH4) missed its marks, as only 5 gave a saddle in PBE0. With ωB97M-V added for such saddles, 9 of the same cases give one, and ωB97M-V is off by a mean of 10 kJ/mol (6.3%), and most on Si2H6, whose saddle lies under its products. Its changes between like molecules are 83% off, and too few are clear for a verdict.", "notes": ["In enthalpy the saddle lies below the separate products, so parting those takes more than this barrier."], "from_the_separate_reactants_to_the_saddle_without_tunnelling": {"enthalpy_at_298_K_kJ_per_mol": {"ωB97M-V": 26.9, "PBE0-D3(BJ)": 31.5, "r²SCAN-D4": 46.2, "ωB97M(2)": 32.5, "CCSD(T)": 41.1}, "agreement": "The 5 values agree on its sign. They span 19 kJ/mol, or 71% of ωB97M-V's.", "its_parts_kJ_per_mol": {"ωB97M-V electronic energy": 25.4, "spin–orbit shift": -0.6, "PBE0-D3(BJ) zero-point energy": 7.7, "heating to 298 K": -5.6}, "PBE0-D3(BJ)_entropy_at_298_K_J_per_mol_K": -106, "ωB97M-V_Gibbs_energy_at_1_bar_kJ_per_mol": {"298 K": 59, "500 K": 81, "700 K": 103}, "D3(BJ)_dispersion's_part_of_PBE0's_value_kJ_per_mol": -4.2}, "saddle_in_PBE0-D3(BJ)": {"imaginary_wavenumber_cm⁻¹": 518, "breaking": [{"bond": "H–H", "length_Å": 1.771, "order": 0.06}, {"bond": "Ir–Cl", "length_Å": 2.473, "order": 0.25}], "forming": [{"bond": "Cl–H", "length_Å": 1.318, "order": 0.82}, {"bond": "Ir–H", "length_Å": 1.661, "order": 0.51}], "moving_hydrogen's_intrinsic_charge_e": 0.26, "centre's_intrinsic_charge_e": -0.2, "atoms_Å": "Ir 0.000 0.000 0.000; Cl 1.823 1.370 0.956; F 0.543 -0.498 -3.172; P 0.230 0.585 -2.096; F 1.351 1.606 -2.479; F -0.954 1.269 -2.843; F -2.941 -1.044 0.438; P -1.607 -1.309 -0.311; F -2.194 -1.520 -1.738; F -1.438 -2.804 0.079; H -0.190 -0.454 1.586; H 1.169 0.651 1.847"}}, "rates": {"method": "Transition-state theory for this one path, with no tunnelling or recrossing, for a free precursor molecule in 100 Pa of the co-reactant. It's capped where the step or its reverse would outrun the collisions of hard spheres 5 Å across. Oxidative addition followed by reductive elimination, a common path on a centre with d electrons to spare, wasn't searched. It's the forward rate alone, in the high-pressure limit, so a small molecule at a reactor's pressure can be far slower, and a surface far faster. The rates aren't checked against measurements, and an error of 10 kJ/mol changes one 8-fold at 300 °C. The methods share their entropies, whose error can be tenfold too, and isn't in the spread.", "200 °C": {"log10_of_the_rate_per_s": {"ωB97M-V": -2.9, "PBE0-D3(BJ)": -3.4, "r²SCAN-D4": -5.3, "ωB97M(2)": -4.5, "CCSD(T)": -4.2}, "spread_across_methods_in_powers_of_ten": 2.4, "in_ωB97M-V": {"set_by": "the products' parting", "ΔH_kJ_per_mol": 108, "log10_of_the_prefactor_of_exp(−ΔH/RT)_per_s": 9.0}}, "300 °C": {"log10_of_the_rate_per_s": {"ωB97M-V": -0.8, "PBE0-D3(BJ)": -1.3, "r²SCAN-D4": -2.8, "ωB97M(2)": -2.1, "CCSD(T)": -1.9}, "spread_across_methods_in_powers_of_ten": 2.0, "in_ωB97M-V": {"set_by": "the products' parting", "ΔH_kJ_per_mol": 107, "log10_of_the_prefactor_of_exp(−ΔH/RT)_per_s": 8.9}}, "400 °C": {"log10_of_the_rate_per_s": {"ωB97M-V": 0.6, "PBE0-D3(BJ)": 0.2, "r²SCAN-D4": -1.1, "ωB97M(2)": -0.5, "CCSD(T)": -0.3}, "spread_across_methods_in_powers_of_ten": 1.7, "in_ωB97M-V": {"set_by": "the products' parting", "ΔH_kJ_per_mol": 106, "log10_of_the_prefactor_of_exp(−ΔH/RT)_per_s": 8.8}}}, "species": [{"species": "IrCl(PF3)2", "name": "chlorobis(trifluorophosphine)iridium", "formula": "ClF6IrP2", "spin": "singlet", "spins_tried": ["singlet", "triplet"], "starts_relaxed": {"by the learned potential": 22, "by DFT, until clearly higher": 6}, "in_PBE0-D3(BJ)": {"bonds_to_the_centre": [{"ligand": "Cl", "count": 1, "distances_Å": {"Ir–Cl": 2.208}, "bond_order": 0.59, "relaxed_force_constant_N_per_m": 278, "ligand's_intrinsic_charge_e": -0.47}, {"ligand": "PF3", "count": 2, "distances_Å": {"Ir–P": 2.099}, "bond_order": 1.07, "relaxed_force_constant_N_per_m": 329, "ligand's_intrinsic_charge_e": 0.26}], "angles_degrees": {"Cl–Ir–P": [137], "P–Ir–P": [86]}, "centre's_charge_e": {"intrinsic": -0.05, "Bader": 0.03}, "dipole_moment_D": 1.63, "highest_filled_level_eV": -7.64, "orbital_gap_eV": 4.42, "zero_point_energy_kJ_per_mol": 62.5, "entropy_at_298_K_J_per_mol_K": 461, "strongest_harmonic_infrared_bands_[cm⁻¹,km/mol]": [[552, 151], [892, 364], [917, 279], [926, 260], [967, 515]], "atoms_Å": "Ir 0.000 0.000 0.000; Cl 1.589 0.284 1.507; F -0.534 -0.044 -3.151; P -0.502 0.821 -1.865; F 0.483 1.919 -2.338; F -1.835 1.584 -2.083; F -3.122 -0.607 -0.315; P -1.698 -1.214 -0.222; F -1.820 -2.233 -1.384; F -1.924 -2.178 0.970"}}, {"species": "H2", "name": "hydrogen", "formula": "H2", "smiles": "[H][H]", "spin": "singlet"}, {"species": "IrH(PF3)2", "name": "hydridobis(trifluorophosphine)iridium", "formula": "HF6IrP2", "spin": "singlet", "spins_tried": ["singlet", "triplet"], "starts_relaxed": {"by the learned potential": 22, "by DFT, until clearly higher": 4}, "in_PBE0-D3(BJ)": {"bonds_to_the_centre": [{"ligand": "H", "count": 1, "distances_Å": {"Ir–H": 1.534}, "bond_order": 0.91, "relaxed_force_constant_N_per_m": 351, "ligand's_intrinsic_charge_e": 0.01}, {"ligand": "PF3", "count": 2, "distances_Å": {"Ir–P": 2.169}, "bond_order": 0.85, "relaxed_force_constant_N_per_m": 254, "ligand's_intrinsic_charge_e": 0.11}], "angles_degrees": {"H–Ir–P": [85], "P–Ir–P": [143]}, "centre's_charge_e": {"intrinsic": -0.22, "Bader": -0.1}, "dipole_moment_D": 1.45, "highest_filled_level_eV": -7.28, "orbital_gap_eV": 4.29, "zero_point_energy_kJ_per_mol": 77.0, "entropy_at_298_K_J_per_mol_K": 448, "strongest_harmonic_infrared_bands_[cm⁻¹,km/mol]": [[508, 278], [867, 1095], [881, 183], [902, 251], [937, 184]], "atoms_Å": "Ir 0.000 0.000 0.000; H 0.200 1.505 -0.218; F -2.955 1.218 0.956; P -1.584 0.584 1.361; F -1.165 1.682 2.380; F -2.124 -0.476 2.373; F 2.969 0.072 -1.519; P 2.155 -0.140 -0.201; F 2.935 0.888 0.667; F 2.865 -1.441 0.288"}}, {"species": "HCl", "name": "hydrogen chloride", "formula": "HCl", "smiles": "Cl", "spin": "singlet"}], "run_times": ["search over shapes, conformers and spins, with the learned potential OrbMol-v2, 4 runs (2 to 10 atoms): 9 to 40 s each on 4 vCPUs (AMD EPYC).", "PBE0-D3(BJ) relaxations and vibrations, in the DFT code, 2 runs (10 atoms): 722 to 1,160 s each on 8 vCPUs (AMD EPYC).", "single points in four functionals, with PBE0's charges and bond orders, in the DFT code, 3 runs (10 to 12 atoms): 200 to 231 s each on 8 vCPUs (AMD EPYC).", "PBE0-D3(BJ) relaxations and vibrations, in the DFT code, 2 runs (2 atoms): 3 to 4 s each on 4 vCPUs (AMD EPYC).", "single points in four functionals, with PBE0's charges and bond orders, in the DFT code, 2 runs (2 atoms): 8 to 10 s each on 4 vCPUs (AMD EPYC).", "PBE0 single points without and with spin–orbit coupling, in the DFT code, 2 runs (10 to 12 atoms): 14 to 16 s each on 8 vCPUs (AMD EPYC).", "CCSD(T) in a triple-zeta basis, and MP2 in a quadruple-zeta one, in the DFT code, 2 runs (10 atoms): 434 to 518 s each on 16 vCPUs (AMD EPYC).", "PBE0 single points without and with spin–orbit coupling, in the DFT code, 3 runs (2 to 10 atoms): 3 to 20 s each on 4 vCPUs (AMD EPYC).", "CCSD(T) in a triple-zeta basis, and MP2 in a quadruple-zeta one, in the DFT code, 2 runs (2 atoms): 3 s each on 4 vCPUs (AMD EPYC).", "search for the saddle point, with the learned potential OrbMol-v2 (12 atoms): 149 s on 4 vCPUs (AMD EPYC).", "PBE0-D3(BJ) saddle search and vibrations, in the DFT code (12 atoms): 640 s on 8 vCPUs (AMD EPYC).", "CCSD(T) in a triple-zeta basis, and MP2 in a quadruple-zeta one, in the DFT code (12 atoms): 357 s on 32 vCPUs (AMD EPYC)."]}